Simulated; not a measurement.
{"title": "The residual resistivity of NiAl (CsCl type) with vacancies on sites of Al, 6.1 for each 100 of all its sites, which is 12% of its Al sites", "composition, at.%": {"Ni": 53.3, "Al": 46.7}, "the perfect crystal": "NiAl (CsCl type), Pm-3m (221)", "series": ["The residual resistivity of NiAl (CsCl type) with vacancies on sites of Al", "The residual resistivity of NiAl (CsCl type) with defects, about 6 for each 100 of all the crystal's sites", "The residual resistivity of aluminides with vacancies on sites of Al, about 6 for each 100 of all the crystal's sites"], "method": "The Kubo–Greenwood formula, summed by our own script on the levels and velocities of plane-wave PAW DFT in VASP 6.6.1, in r²SCAN, PBEsol and LDA, all on structures that PBEsol relaxed at 400 eV on 2×2×2 k-points. Each method has one self-consistent run on each cell, on 8 other inequivalent k-points, at 400 eV, with a Gaussian smearing of 0.1 eV and the PBE PAW datasets Al and Ni. These cells have no spin, since PBEsol, begun with parallel moments, had kept none over 0.15 μB by the end of its relaxation, though its iterations can lose weak ones. A periodic cell conducts perfectly by itself, so each one's conductivity, as a mean over directions, was summed with an added scattering rate η of 0.1 to 0.5 eV (a Lorentzian's half width), and fitted to 1/(ρ + aη) + cη. The result is the cells' mean ρ, and the extrapolation is our own. The atoms are at rest, so it leaves out phonons, as well as grain boundaries, surfaces, spin–orbit coupling and localisation beyond the cell.", "structures found by": "Three supercells of different shapes each had 106 Ni and 106 Al sites. In each, 13 random Al atoms were taken out. Each cell was shaken and relaxed on the learned potential PET-MAD, and PBEsol then relaxed its atoms and its cell. The disorder is frozen in, and wasn't annealed. We didn't calculate whether the crystal would hold so much, or would hold it in this form, so a real film may instead have other defects, clusters or a second phase.", "our tests": "We compared about 680 of our results with about 3 defects for each 100 sites, in PBEsol, with the dilute limit by another method and program, which they needn't match exactly. In hosts with ample carriers, about 530 defects with no spin gave a median of 0.99 times that limit, with four fifths between 0.78 and 1.22 times, and all between 0.3 and 2.5. Another 70 weak scatterers, whose limit is under 5 µΩ·cm, gave 0.8 to 2.3 times, and 34 that were run with spin 0.2 to 1.9. In semimetals and other hosts with few carriers, 46 gave 0.1 to 3.3 times. That leaves out the cases that we call unresolved and ten whose guests lay in another place, and no larger amount was compared. The functionals share these errors, so their spread is no bound on them.", "lab check": "This method narrowly passed its lab check on crystals. r²SCAN (or PBEsol, for three with moments) was off by a factor of 1.32 on average, where our limit for passing is 1.35, against the measured residual resistivities of 21 crystals with 2 to 26% of vacancies or solutes. It gave 0.6 to 1.3 times the measured value, but 3.5 times for one nitride whose perfect crystal is unstable. It put in the right order all ten pairs that differ only in amount, and whose measured values differ by over 20%. None had interstitials or exchanged atoms, and none was of NiAl, TiN, Ru, Mo, Rh or Ir.", "doubts": ["Some of these results are doubtful; see the notes after them."], "results": {"r²SCAN": {"the residual resistivity, in µΩ·cm": 23.5, "the same from each cell alone, µΩ·cm": [21.3, 22.6, 26.4], "the same from η of 0.2 to 0.6 eV, µΩ·cm": 24.5, "the same for the perfect crystal, which should give zero, µΩ·cm": 0.3, "states at the Fermi level, per eV and atom": 0.48, "the perfect crystal's states there": 0.38}, "PBEsol": {"the residual resistivity, in µΩ·cm": 22.2, "the same from each cell alone, µΩ·cm": [19.9, 21.7, 24.9], "the same from η of 0.2 to 0.6 eV, µΩ·cm": 23.3, "the same for the perfect crystal, which should give zero, µΩ·cm": 0.3, "states at the Fermi level, per eV and atom": 0.49, "the perfect crystal's states there": 0.39}, "LDA": {"the residual resistivity, in µΩ·cm": 21.8, "the same from each cell alone, µΩ·cm": [19.6, 21.5, 24.3], "the same from η of 0.2 to 0.6 eV, µΩ·cm": 22.9, "the same for the perfect crystal, which should give zero, µΩ·cm": 0.3, "states at the Fermi level, per eV and atom": 0.48, "the perfect crystal's states there": 0.39}}, "the methods' range, as % of their mean": 8, "the resistivity over the number of defects for each 100 of all the sites, µΩ·cm": {"r²SCAN": 3.8, "PBEsol": 3.6, "LDA": 3.6}, "each element's rough share of the states at the Fermi level within the atoms' spheres, in r²SCAN, %": {"Ni": 93, "Al": 7}, "the relaxed cells, in PBEsol": {"density, g/cm³": 6.03, "the perfect crystal's density, g/cm³": 6.1, "swelling over the perfect crystal with as many sites, % by volume (unsure by 0.5 points or more)": -2.9, "the largest principal strain of any cell against the perfect crystal, at equal volumes, % (unsure by up to 2 points)": 0.5, "rms move of the atoms from their sites, Å": 0.07, "shortest and typical distance from an atom of the first element to the nearest of the second, Å": {"Al–Al": [2.73, 2.8], "Al–Ni": [2.36, 2.43], "Ni–Ni": [2.45, 2.76]}}, "the first cell": {"vectors, Å": [[-0.008, -11.291, 5.669], [2.841, -5.643, -11.339], [14.209, 2.831, 2.832]], "atoms, Å": [["Al", 4.33, -9.96, -7.14], ["Al", 4.25, -15.51, -4.28], ["Al", 4.28, -12.7, -4.28], ["Al", 4.28, -12.71, -1.39], ["Al", 4.29, -9.9, -4.27], ["Al", 4.29, -9.9, -1.38], ["Al", 4.24, -9.84, 1.46], ["Al", 4.25, -9.86, 4.24], ["Al", 4.3, -7.04, -7.16], ["Al", 4.29, -7.07, -4.26], ["Al", 4.28, -7.07, -1.38], ["Al", 4.24, -7.06, 4.19], ["Al", 4.32, -4.2, -7.1], ["Al", 4.31, -4.23, -4.24], ["Al", 4.29, -4.22, -1.38], ["Al", 7.09, -9.91, -7.16], ["Al", 4.29, -12.7, 1.44], ["Al", 4.27, -1.42, -1.43], ["Al", 4.24, -1.4, 1.4], ["Al", 7.09, -15.44, -4.31], ["Al", 7.1, -12.69, -1.39], ["Al", 7.09, -9.96, -4.29], ["Al", 7.13, -9.9, -1.4], ["Al", 7.12, -9.91, 1.47], ["Al", 7.09, -9.82, 4.25], ["Al", 7.1, -7.04, -7.12], ["Al", 7.1, -7.07, -4.24], ["Al", 7.08, -7.06, -1.39], ["Al", 7.11, -7.08, 1.45], ["Al", 9.91, -12.7, -4.29], ["Al", 7.09, -4.21, -7.09], ["Al", 7.07, -4.23, -1.41], ["Al", 7.08, -4.24, 1.41], ["Al", 7.03, -4.33, 4.22], ["Al", 7.12, -1.4, -1.43], ["Al", 7.11, -1.37, 1.39], ["Al", 9.9, -7.04, -7.1], ["Al", 7.1, -9.85, 7.04], ["Al", 9.88, -12.67, -1.39], ["Al", 9.9, -9.92, -4.24], ["Al", 9.91, -9.88, 1.46], ["Al", 9.9, -7.06, -4.25], ["Al", 9.91, -7.08, -1.43], ["Al", 9.93, -7.07, 1.42], ["Al", 9.93, -7.07, 4.25], ["Al", 12.75, -12.69, -4.24], ["Al", 9.88, -4.18, -7.07], ["Al", 9.88, -4.2, -4.23], ["Al", 9.9, -4.17, -1.44], ["Al", 9.92, -4.23, 1.42], ["Al", 9.92, -4.24, 4.25], ["Al", 9.88, -1.39, -4.19], ["Al", 9.92, -1.38, 1.39], ["Al", 12.76, -7.04, -7.08], ["Al", 9.93, 1.45, 1.39], ["Al", 12.78, -12.68, -1.41], ["Al", 12.76, -9.91, -4.25], ["Al", 12.76, -9.89, -1.42], ["Al", 12.76, -9.89, 1.44], ["Al", 12.77, -9.87, 4.26], ["Al", 12.75, -7.07, -4.25], ["Al", 12.77, -7.07, -1.42], ["Al", 12.76, -7.08, 1.42], ["Al", 12.83, -7.05, 4.27], ["Al", 12.81, -7.06, 7.12], ["Al", 12.77, -4.2, -7.08], ["Al", 12.77, -4.19, -4.25], ["Al", 12.78, -4.21, -1.42], ["Al", 12.78, -4.23, 1.41], ["Al", 12.79, -4.24, 4.26], ["Al", 15.67, -9.9, -4.27], ["Al", 12.75, -1.37, -4.24], ["Al", 12.77, -1.39, -1.41], ["Al", 12.77, -1.37, 1.41], ["Al", 12.8, -1.4, 4.26], ["Al", 12.79, 1.43, 1.41], ["Al", 15.66, -4.18, -7.09], ["Al", 15.65, -9.91, -1.43], ["Al", 15.64, -9.87, 1.42], ["Al", 1.43, -12.68, 1.43], ["Al", 15.66, -7.05, -4.27], ["Al", 15.66, -7.07, -1.44], ["Al", 1.44, -9.88, -1.37], ["Al", 1.45, -9.82, 4.23], ["Al", 15.66, -4.21, -4.28], ["Al", 15.65, -4.23, -1.43], ["Al", 1.46, -7.06, -1.38], ["Al", 1.44, -7.09, 1.43], ["Al", 15.66, -1.4, -4.31], ["Al", 1.44, -4.24, -4.25], ["Al", 1.46, -4.24, -1.38], ["Al", 1.46, -4.23, 1.41], ["Al", 1.44, -1.41, -1.35], ["Ni", 0.04, -5.68, 2.83], ["Ni", 2.86, -16.92, -5.64], ["Ni", 2.89, -14.09, -5.7], ["Ni", 2.87, -14.11, -2.85], ["Ni", 2.89, -11.33, -5.72], ["Ni", 2.86, -11.29, -2.82], ["Ni", 2.85, -11.27, 0.05], ["Ni", 2.82, -11.27, 2.83], ["Ni", 2.89, -8.45, -8.54], ["Ni", 2.9, -8.48, -5.72], ["Ni", 2.86, -8.48, -2.82], ["Ni", 2.87, -8.46, 0.06], ["Ni", 2.83, -8.43, 2.8], ["Ni", 2.89, -5.63, -8.56], ["Ni", 2.89, -5.64, -5.69], ["Ni", 2.88, -5.65, -2.82], ["Ni", 2.94, -5.66, 0.09], ["Ni", 2.91, -5.68, 2.72], ["Ni", 2.87, -2.83, -5.67], ["Ni", 2.86, -2.83, -2.82], ["Ni", 2.87, -2.83, 0.04], ["Ni", 2.84, 0.01, 0.0], ["Ni", 5.68, -14.03, -5.7], ["Ni", 5.71, -14.06, -2.87], ["Ni", 5.7, -11.37, -5.7], ["Ni", 5.71, -11.32, -2.84], ["Ni", 5.72, -11.31, 0.07], ["Ni", 5.7, -11.3, 2.84], ["Ni", 5.71, -8.48, -8.57], ["Ni", 5.7, -8.48, -5.71], ["Ni", 5.7, -8.49, -2.82], ["Ni", 5.67, -8.46, 0.06], ["Ni", 5.68, -8.42, 2.82], ["Ni", 5.67, -8.39, 5.62], ["Ni", 5.68, -5.62, -8.57], ["Ni", 5.72, -5.62, -5.66], ["Ni", 5.71, -5.64, -2.84], ["Ni", 5.62, -5.66, 0.09], ["Ni", 5.6, -5.69, 2.72], ["Ni", 5.77, -2.8, -5.58], ["Ni", 5.75, -2.82, -2.88], ["Ni", 5.66, -2.83, 0.04], ["Ni", 5.65, -2.85, 2.78], ["Ni", 5.67, 0.02, -0.03], ["Ni", 8.47, -14.05, -2.88], ["Ni", 8.48, -11.37, -5.7], ["Ni", 8.48, -11.33, -2.85], ["Ni", 8.48, -11.3, 0.05], ["Ni", 8.54, -11.28, 2.92], ["Ni", 8.49, -8.5, -5.7], ["Ni", 8.51, -8.52, -2.82], ["Ni", 8.54, -8.51, -0.01], ["Ni", 8.53, -8.47, 2.89], ["Ni", 8.51, -8.44, 5.61], ["Ni", 8.51, -5.6, -8.54], ["Ni", 8.46, -5.6, -5.64], ["Ni", 8.47, -5.61, -2.84], ["Ni", 8.52, -5.64, -0.01], ["Ni", 8.49, -5.68, 2.85], ["Ni", 8.42, -2.79, -5.57], ["Ni", 8.43, -2.79, -2.88], ["Ni", 8.53, -2.78, -0.02], ["Ni", 8.49, -2.82, 2.83], ["Ni", 8.59, 0.04, -0.1], ["Ni", 11.32, -14.09, -2.82], ["Ni", 11.3, -11.32, -5.71], ["Ni", 11.3, -11.28, -2.81], ["Ni", 11.3, -11.26, -0.01], ["Ni", 11.27, -11.27, 2.92], ["Ni", 11.3, -8.49, -5.68], ["Ni", 11.3, -8.52, -2.82], ["Ni", 11.31, -8.52, -0.02], ["Ni", 11.33, -8.49, 2.87], ["Ni", 11.34, -8.46, 5.65], ["Ni", 11.34, -5.6, -8.5], ["Ni", 11.32, -5.61, -5.65], ["Ni", 11.33, -5.63, -2.83], ["Ni", 11.35, -5.64, -0.02], ["Ni", 11.37, -5.65, 2.84], ["Ni", 11.36, -5.66, 5.68], ["Ni", 11.33, -2.78, -5.64], ["Ni", 11.32, -2.77, -2.81], ["Ni", 11.32, -2.78, -0.03], ["Ni", 11.36, -2.81, 2.83], ["Ni", 11.3, 0.03, -0.06], ["Ni", 11.36, 0.03, 2.84], ["Ni", 14.22, -14.08, -2.82], ["Ni", 14.23, -11.31, -2.83], ["Ni", 14.21, -11.29, -0.01], ["Ni", 14.21, -11.29, 2.83], ["Ni", 14.2, -8.48, -5.66], ["Ni", 14.21, -8.48, -2.85], ["Ni", 14.21, -8.47, 0.0], ["Ni", 14.22, -8.46, 2.85], ["Ni", 14.24, -8.45, 5.67], ["Ni", 14.2, -5.63, -5.66], ["Ni", 14.21, -5.64, -2.86], ["Ni", 14.22, -5.65, 0.0], ["Ni", 14.23, -5.66, 2.85], ["Ni", 14.26, -5.65, 5.67], ["Ni", 14.23, -2.78, -5.69], ["Ni", 14.22, -2.79, -2.85], ["Ni", 14.22, -2.81, 0.02], ["Ni", 14.2, -2.82, 2.84], ["Ni", 14.23, 0.02, 0.02], ["Ni", 14.23, 0.03, 2.87]]}, "notes_on_the_results": {"doubts": ["These vacancies began as plain ones. In our other runs a lone one on some or all of those sites is only metastable, as it's lower once an atom of the other element has moved into it. We didn't calculate that form's resistivity."]}, "run_times": ["relaxations with the learned potential PET-MAD, and not DFT, 4 runs (199 to 212 atoms): 24 to 34 s each on 4 vCPUs (AMD EPYC).", "PBEsol test for moments, in VASP, 4 runs (199 to 212 atoms): 1,599 to 1,815 s each on 32 vCPUs (AMD EPYC, Intel Xeon).", "PBEsol relaxation, in VASP, 5 runs (199 to 212 atoms): 535 to 3,538 s each on 32 vCPUs (AMD EPYC, Intel Xeon).", "r²SCAN single point with optical matrix elements, in VASP, 6 runs (199 to 212 atoms): 2,115 to 4,125 s each on 32 vCPUs (AMD EPYC, Intel Xeon).", "PBEsol single point with optical matrix elements, in VASP, 6 runs (199 to 212 atoms): 1,293 to 2,635 s each on 32 vCPUs (AMD EPYC).", "LDA single point with optical matrix elements, in VASP, 6 runs (199 to 212 atoms): 1,559 to 3,003 s each on 32 vCPUs (AMD EPYC)."]}